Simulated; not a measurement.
{"formula": "Pa2N2S", "space_group": "P-3m1", "property": "relaxed structure and formation energy", "method": {"name": "r²SCAN", "program": "dft", "known_error": "On compounds of Pa to Cm in our tests, with or without rVV10, it missed over 50 measured formation enthalpies by 0.07 to 0.08 eV per atom and 147 volumes by 2.2% on average. Its competing phases and elements may have used any of our builds. Put on one zero, their energies agreed within 0.13 meV per atom in nine of ten, but about one magnetic run in fifty ended in another state."}, "notes": ["A learned potential took the relaxation's first steps, and DFT finished it. No distortion of lower symmetry was looked for, except any that an order of spins or orbitals brings, so the crystal may be unstable against one.", "The values with spin–orbit coupling rest on a further run, with no atom moved and the spins started along c. All the others leave it out. With Pa to Cm we haven't tested the coupling's effect on the formation energy against measurement, and it can differ much between functionals and between programs.", "The hull is built from a list of measured and predicted phases of these elements, in the same method. Most of those were relaxed by a learned potential and then loosely by DFT, which in a few left the potential's cell as it was.", "In our tests the cohesive energies of Th to Cm missed by up to 1 eV per atom.", "Our list of phases has no other structure of this formula, so none was compared.", "Few compounds of Pa have been made, so a missing competing phase is likelier than usual.", "Protactinium has no stable isotope, so this crystal is radioactive.", "r²SCAN can choose the wrong magnetic order, or give one to a crystal that really has none."], "caution": "Some of these results are doubtful; see the notes after them.", "structure": {"cell": {"a": 3.851, "c": 6.684}, "sites": [["Pa", "2d", "1/3", "2/3", 0.2856], ["N", "2d", "1/3", "2/3", 0.6256], ["S", "1a", 0, 0, 0]], "relaxed_in": "r²SCAN", "before_relaxation": {"source": "a calculated one from the Open Quantum Materials Database", "space_group": "P-3m1", "cell": {"a": 3.841, "c": 6.617}, "sites": [["Pa", "2d", "1/3", "2/3", 0.2821], ["N", "2d", "1/3", "2/3", 0.6245], ["S", "1a", 0, 0, 0]]}}, "values": {"formation_energy_eV_per_atom": -2.1, "energy_above_hull_meV_per_atom": 0, "cohesive_energy_eV_per_atom": 7.16, "band_gap_eV": 0.08, "gap_is_direct": false, "least_direct_gap_eV": 0.28, "density_g_per_cm3": 10.1, "volume_Å3_per_atom": 17.17, "magnetic_order": "antiferromagnetic", "kind_of_order_is_decided_in_this_method": true, "net_moment_μB_per_formula_unit": 0.0, "formation_energy_with_spin_orbit_eV_per_atom": -2.122, "band_gap_with_spin_orbit_eV": 0.0, "dimensions_of_bonding": 3, "is_polar": false, "nearest_neighbours_Å": {"Pa–N": 2.27, "Pa–S": 2.93}, "neighbours": {"Pa": "4 N (1 at 2.27 and 3 at 2.30 Å) and 3 S at 2.93 Å", "N": "4 Pa (1 at 2.27 and 3 at 2.30 Å)", "S": "6 Pa at 2.93 Å"}, "shortest_distances_of_other_pairs_Å": {"Pa–Pa": 3.63}, "lowest_mixture_of_other_formulas": [{"formula": "PaNS", "space_group": "P4/nmm", "share_of_atoms": 0.6, "formation_energy_eV_per_atom": -2.118, "structure_is_from": "OQMD"}, {"formula": "PaN", "space_group": "Fm-3m", "share_of_atoms": 0.4, "formation_energy_eV_per_atom": -1.785, "structure_is_from": "the Materials Project"}], "energy_above_that_mixture_meV_per_atom": -116}, "notes_on_the_results": {"notes": ["Through its 4 N and 3 S, Pa shares edges with 12 Pa, and corners with 3 Pa.", "The formation energy is relative to tetragonal Pa, N₂ molecules and orthorhombic S₈.", "The relaxed crystal is itself among the listed phases, one built by analogy with a form of U₂N₂S.", "The band gap is indirect, from a point near k = (0.26, 0.26, 0.5) to a point near k = (0.06, 0.06, 0.5). The least direct gap lies at a point near k = (0.42, 0.17, 0.5). Here k is in the reciprocal axes of the conventional cell.", "With spin–orbit coupling it has no gap, as the valence and conduction bands touch.", "In r²SCAN, a gap as narrow as this crystal's is often half the real one, or less."]}, "run_times": {"relaxation_and_ground_state": ["The learned potential PET-MAD, first guess at the structure, which DFT may not use (5 atoms): 16 s on 4 vCPUs (AMD EPYC).", "r²SCAN single point, 11 runs: from 5 s (5 atoms, 450 k-points, light settings) to 43 s (5 atoms, 576 k-points, spin-polarised) on 4 vCPUs (Intel Xeon), summing to 3.0 min.", "r²SCAN single point, 4 runs (10 atoms, 288 k-points, spin-polarised, light settings): 10 to 21 s each on 16 vCPUs (Intel Xeon), summing to 59 s.", "r²SCAN relaxation (5 atoms, 576 k-points, 6 steps): 17 s on 4 vCPUs (Intel Xeon).", "r²SCAN relaxation (5 atoms, 576 k-points, spin-polarised, 6 steps): 16 s on 16 vCPUs (Intel Xeon).", "r²SCAN single point with band energies, 3 runs (5 atoms, spin-polarised): from 17 s (196 k-points, bands at 12 k-points) to 76 s (576 k-points, bands at 162 k-points) on 4 vCPUs (Intel Xeon), summing to 2.1 min.", "r²SCAN+SOC single point with band energies (5 atoms, 196 k-points, bands at 12 k-points): 40 s on 4 vCPUs (Intel Xeon).", "Together these used 45 vCPU-minutes."]}}